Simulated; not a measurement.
{"formula": "NaCaAlF6", "space_group": "P321", "property": "relaxed structure and formation energy", "method": {"name": "r²SCAN", "program": "dft", "known_error": "On oxides and halides in our tests, it missed measured formation enthalpies by 0.07 eV per atom and volumes by 1% on average. Its competing phases and elements may have used any of our builds. Put on one zero, their energies agreed within 0.13 meV per atom in nine of ten, but about one magnetic run in fifty ended in another state."}, "notes": ["A learned potential took the relaxation's first steps, and DFT finished it. No distortion of lower symmetry was looked for, except any that an order of spins or orbitals brings, so the crystal may be unstable against one.", "The hull is built from a list of measured and predicted phases of these elements, in the same method. Most of those were relaxed by a learned potential and then loosely by DFT, which in a few left the potential's cell as it was.", "A label such as Al1 counts that element's sites, in the structure's order.", "The formation energy is relative to bcc Na, fcc Ca, fcc Al and F₂ molecules.", "The gap of a halide in r²SCAN is typically 25 to 35% too narrow, by our tests."], "structure": {"cell": {"a": 8.913, "c": 5.055}, "sites": [["Na", "3e", 0.2877, 0, 0], ["Ca", "3f", 0.6284, 0, 0.5], ["Al", "1b", 0, 0, 0.5], ["Al", "2d", "1/3", "2/3", -0.0004], ["F", "6g", 0.0852, 0.8913, 0.2992], ["F", "6g", 0.1428, 0.5542, 0.2076], ["F", "6g", 0.2248, 0.7492, 0.7919]], "relaxed_in": "r²SCAN", "before_relaxation": {"source": "a measured one from the Crystallography Open Database", "space_group": "P321", "cell": {"a": 8.93, "c": 5.064}, "sites": [["Na", "3e", 0.2855, 0, 0], ["Ca", "3f", 0.628, 0, 0.5], ["Al", "1b", 0, 0, 0.5], ["Al", "2d", "1/3", "2/3", 0.001], ["F", "6g", 0.0864, 0.8959, 0.296], ["F", "6g", 0.144, 0.5541, 0.203], ["F", "6g", 0.2229, 0.7483, 0.797]]}}, "values": {"formation_energy_eV_per_atom": -3.828, "energy_above_hull_meV_per_atom": 0, "cohesive_energy_eV_per_atom": 5.16, "band_gap_eV": 8.17, "gap_is_direct": false, "least_direct_gap_eV": 8.2, "density_g_per_cm3": 2.92, "volume_Å3_per_atom": 12.88, "magnetic_order": "none", "dimensions_of_bonding": 3, "is_polar": false, "nearest_neighbours_Å": {"Al–F": 1.81, "Na–F": 2.18, "Ca–F": 2.25}, "neighbours": {"Na": "6 F (2 at 2.18, 2 at 2.27 and 2 at 2.31 Å) [NaF₆ octahedron, angles 68 to 105°]", "Ca": "6 F (2 at 2.25, 2 at 2.28 and 2 at 2.31 Å) [CaF₆ octahedron, angles 63 to 110°]", "Al1 and Al2": "6 F at 1.81 Å [AlF₆ octahedron, angles 84 to 93°]", "F1, F2 and F3": "1 Al at 1.81 Å, 1 Na at 2.18 to 2.31 Å and 1 Ca at 2.25 to 2.31 Å"}, "shortest_distances_of_other_pairs_Å": {"Na–Al": 3.19, "Ca–Al": 3.31, "Na–Ca": 3.93}, "lowest_mixture_of_other_formulas": [{"formula": "Na2Ca3Al2F14", "space_group": "I2_13", "share_of_atoms": 0.778, "formation_energy_eV_per_atom": -3.887, "structure_is_from": "the Materials Project"}, {"formula": "Na5Al3F14", "space_group": "P4/mnc", "share_of_atoms": 0.163, "formation_energy_eV_per_atom": -3.521, "structure_is_from": "the Materials Project"}, {"formula": "AlF3", "space_group": "R-3c", "share_of_atoms": 0.059, "formation_energy_eV_per_atom": -3.87, "structure_is_from": "the Materials Project"}], "energy_above_that_mixture_meV_per_atom": -1}, "measured": ["Measured at an unlisted temperature: a = 8.930 Å and c = 5.064 Å (Journal of Solid State Chemistry, 1990; COD 1000417). The relaxed volume is 0.6% smaller. In the measured cell, the relaxed fractional coordinates put every atom within 0.04 Å of its measured place.", "Measured: volume 12.95 Å³/atom (diffraction)."], "notes_on_the_results": {"notes": ["Through its 6 F, Na shares edges with 2 Al, and corners with 6 Ca and 2 Al. Through its 6 F, Ca shares an edge with 1 Al, and corners with 6 Na and 4 Al. Through its 6 F, Al1 shares edges with 3 Ca, and corners with 6 Na. Through its 6 F, Al2 shares edges with 3 Na, and corners with 6 Ca.", "Another structure of this formula, one from the Materials Project in space group P2_1/c, lies 6 meV per atom above the crystal.", "The relaxed crystal is itself among the listed phases, one from the Materials Project, and the Materials Project or the COD lists a sample in its space group.", "No moments survive from a start with parallel spins.", "The band gap is indirect, from a point near k = (0.4, 0.13, 0.21) to Γ. The least direct gap lies at Γ. Here k is in the reciprocal axes of the conventional cell."]}, "run_times": {"relaxation_and_ground_state": ["The learned potential PET-MAD, first guess at the structure, which DFT may not use (27 atoms): 13 s on 4 vCPUs (AMD EPYC).", "r²SCAN single point (27 atoms, 36 k-points, spin-polarised): 32 s on 4 vCPUs (AMD EPYC).", "r²SCAN single point (27 atoms, 144 k-points): 11 s on 16 vCPUs (AMD EPYC).", "r²SCAN relaxation (27 atoms, 36 k-points, 5 steps): 11 s on 16 vCPUs (AMD EPYC).", "r²SCAN single point with band energies, 2 runs (27 atoms, 36 k-points): 13 s (bands at 25 k-points) and 24 s (bands at 58 k-points) on 16 vCPUs (AMD EPYC).", "Together these used 19 vCPU-minutes."]}}